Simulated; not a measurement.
{"step": "PO* → O* + P*", "face": "Al₃Ti(110)", "about": "Part of a survey of atoms and small clusters of C, B, Si and P, some with N or O, which a precursor or co-reactant might leave in the thermal atomic layer deposition of Al3Ti on itself. The slab was cut from the crystal at rev-vdW-DF2's lattice (a = 3.833, c = 8.610 Å), and is 8.1 Å thick, with its lowest 57% of atoms held and Al outermost. In rev-vdW-DF2 it had the lowest surface energy of 23 endings of 9 low-index faces that aren't polar, each in its smallest cell, at chemical potentials midway between those of the film's equilibria with its two neighbouring solids. In rev-vdW-DF2's tests of this slab with Cl, CO and an adatom, a finer k-mesh than the energies' moved an energy of adsorption by up to 0.03 eV (1.9%), a wider cell (where the site was the same) by 0.007 eV (0.5%), and more held layers by 0.07 eV (4.5%), where the percentages are of those energies' mean size.", "method": "Plane-wave PAW DFT in our DFT code. rev-vdW-DF2 made the structures and vibrations, from starts that learned potentials proposed, and r²SCAN+rVV10, optB88-vdW and RPBE are single points on those structures. optB88-vdW is close kin to rev-vdW-DF2, so their agreement shows little, and RPBE has no dispersion, so it binds large fragments too weakly. A star marks what is adsorbed. Each fragment is alone in its cell on a clean face, where a film that grows is crowded and rough. Energies are electronic, with no zero-point energy unless they say so. The slab is Al66Ti18, with its lowest 48 atoms held, in a cell of 1.40 nm² by 22.5 Å, with a dipole correction. Its k-mesh is 2×2 shifted for structures and 3×3 shifted for energies, which are extrapolated from a Gaussian smearing of 0.2 eV. Each energy had a search for lower electronic states. rev-vdW-DF2's also tested for a magnet, and the other methods have spin only where it found one. Wavenumbers are with the slab held still, so by the reduced mass the stretch of a bond to one of its atoms is too low, by up to about half where that atom is much the lighter. Reactants and products are each at their lowest found, and apart, from runs that aren't among those timed here. Atoms count as bonded within 1.22 times the sum of their covalent radii plus 0.1 Å, and hollows of different stacking aren't told apart.", "search": "The learned potential PET-MAD began 18 scans and 40 guesses with the bonds half made, and refined the lowest, which it also tried at 24 other places. Another learned potential climbed from 32 copies of the lowest tops. DFT tried 3 of the lowest paths, and a lower one may exist. Moves between sites and conformers are taken to be faster than the step. One calculator jumped between all these structures, which is the likely cause of any warning on its trajectory's energy.", "known_errors": ["Against 15 barriers of small molecules on Ru, Rh, Ir and NiAl, derived from measurements (three are those of functionals that match molecular beams, one of them RPBE), the mean absolute error was 0.41 eV (46% of the mean size) in rev-vdW-DF2, 0.50 (55%) in r²SCAN+rVV10, 0.35 (39%) in optB88-vdW and 0.16 (18%) in RPBE. On average rev-vdW-DF2 put the 7 from the gas 0.56 eV (77%) too low, the 5 splittings on the surface 0.29 eV (31%) too low and the 3 recombinations 0.28 eV (22%) too high. In rev-vdW-DF2, 29 differences between them of over 0.2 eV (0.87 on average) were 58% off, and 86% had the right sign. So rev-vdW-DF2 missed our pass mark (0.2 eV and 25%, with differences under 50% off and 85% right in sign). RPBE met it. Trends between faces are barely tested. No measured case had a halogen, a precursor or a large ligand, or was on Mo or a silicide.", "No measured case had B, Si, P, a bare cluster or a C–C scission, and the error in an energy of formation grows with each atom.", "A random 162 steps were searched again on PET-MAD alone, about three times as hard and from another seed. In rev-vdW-DF2 its top was over 0.1 eV lower (about 14% of a typical barrier) in 24, and that much higher in 11. Only 10 of the lower ones were converged saddles that lead to the products, and those were at most 0.5 eV lower.", "As a test of the program alone, VASP made r²SCAN+rVV10 single points on the same structures for 1099 steps of smaller fragments without spin. Its barriers differed from our DFT code's by a mean 0.004 eV (0.6% of their mean size), and by at most 0.03."], "outcome": "The top is a saddle that was converged on DFT's forces, with a negative curvature along its mode. DFT relaxations from its two sides gave the structures before and after it. Those could stop at 0.05 eV/Å, so either may be a shelf and no true minimum. The saddle's mode hardly changes the reacting O–P distance, so it's mainly another motion, such as a turn, a slide or an approach to the slab.", "top_above_the_reactants_eV": {"rev-vdW-DF2": 0.14, "r²SCAN+rVV10": 0.11, "optB88-vdW": 0.14, "RPBE": 0.15, "range": "0.04 eV, 30% of their mean size (0.03 eV without RPBE)"}, "reaction_energy_eV": {"rev-vdW-DF2": -1.64, "r²SCAN+rVV10": -1.8, "optB88-vdW": -1.77, "RPBE": -1.64, "range": "0.16 eV, 9% of their mean size (0.16 eV without RPBE)", "signs": "agree"}, "rates": {"about": "By transition-state theory, at kT/h over the highest in free energy of the top and the two sides, with no tunnelling, diffusion or count of equivalent paths. Where two fragments meet, a constant is per site, and is to be multiplied by both coverages. The adsorbate's atoms vibrate harmonically on a rigid slab, with imaginary modes and those under 50 cm⁻¹ raised to that, which understates the entropy of what is loosely bound.", "°C": [200, 300, 400], "forward": {"rev-vdW-DF2_zero_point_change_to_the_top_eV": -0.02, "rev-vdW-DF2_prefactor_over_the_top_at_300_°C_per_s": "4.6e+12", "log10_rate_constant_per_s": {"rev-vdW-DF2": [11.4, 11.6, 11.8], "r²SCAN+rVV10": [11.7, 11.9, 12.0], "optB88-vdW": [11.3, 11.6, 11.8], "RPBE": [11.3, 11.5, 11.7], "range": [0.4, 0.4, 0.3], "range_without_RPBE": [0.4, 0.3, 0.2]}}, "backward": {"rev-vdW-DF2_zero_point_change_to_the_top_eV": -0.03, "rev-vdW-DF2_prefactor_over_the_top_at_300_°C_per_s": "8.1e+12", "log10_rate_constant_per_s": {"rev-vdW-DF2": [-5.8, -2.5, -0.2], "r²SCAN+rVV10": [-7.1, -3.6, -1.1], "optB88-vdW": [-7.2, -3.7, -1.2], "RPBE": [-5.8, -2.5, -0.2], "range": [1.4, 1.2, 1.0], "range_without_RPBE": [1.4, 1.2, 1.0]}}}, "in_rev-vdW-DF2": {"apart": {"PO*": "O to 1 Al and 1 Ti; P to 3 Al and 1 Ti", "O*": "O to 2 Al and 1 Ti", "P*": "P to 2 Al and 1 Ti"}, "along_the_path": {"before": {"eV_against_the_top_on_the_structures_mesh": -0.13, "parting_O1–P2_Å": 1.72, "bonded": "O to 1 Al and 1 Ti; P to 3 Al and 1 Ti"}, "top": {"eV_against_the_top_on_the_structures_mesh": 0.0, "parting_O1–P2_Å": 1.78, "bonded": "O to 1 Al and 1 Ti; P to 3 Al and 1 Ti"}, "after": {"eV_against_the_top_on_the_structures_mesh": -1.95, "parting_O1–P2_Å": 3.66, "bonded": "O to 2 Al and 1 Ti; P to 4 Al and 1 Ti"}}, "at_the_top": {"bonds_to_the_slab_Å": {"O1–Al(s)": [1.85], "O1–Ti(s)": [2.19], "P2–Al(s)": [2.42, 2.53, 2.59], "P2–Ti(s)": [2.59]}, "own_bonds_Å": {"O1–P2": 1.78}, "bader_charge_e": -2.24, "bader_charges_e": {"O1": -1.53, "P2": -0.71}, "work_function_eV": {"clean": 4.3, "with_it": 4.27}, "d_band_centre_of_the_bonded_atoms_when_clean_eV": 1.23, "largest_move_of_a_slab_atom_Å": 0.37, "wavenumbers_cm-1": "146i 177 229 265 315 508", "structure_Å": "O1 0.00 0.00 0.74; P2 -1.61 -0.74 0.93; Ti(s) -0.20 -0.91 -1.24; Al(s) 1.16 1.25 0.02; Al(s) -2.97 -0.87 -1.28; Al(s) -1.51 -3.12 0.07; Al(s) -1.80 1.52 0.08"}}, "run_times": ["a search for a fragment's poses with the learned potential PET-MAD (86 atoms): 149 s on 16 vCPUs (Intel Xeon).", "a search for a step's saddles with the learned potential PET-MAD (86 atoms): 1,168 s on 16 vCPUs (AMD EPYC).", "rev-vdW-DF2 search for a saddle and its ends in our DFT code, with the learned potential PET-MAD choosing the steps, 2 runs (86 atoms): 267 to 439 s each on 16 vCPUs (AMD EPYC).", "rev-vdW-DF2 relaxation of a slab in our DFT code (84 atoms): 22 s on 16 vCPUs (AMD EPYC).", "rev-vdW-DF2 single point on a slab in our DFT code, with a search for lower electronic states, 3 runs (84 to 86 atoms): 23 to 285 s each on 16 vCPUs (AMD EPYC).", "r²SCAN+rVV10 single point on a slab in our DFT code, with a search for lower electronic states, 2 runs (84 to 86 atoms): 110 to 268 s each on 16 vCPUs (AMD EPYC, Intel Xeon).", "optB88-vdW single point on a slab in our DFT code, with a search for lower electronic states, 2 runs (84 to 86 atoms): 30 to 43 s each on 16 vCPUs (AMD EPYC).", "RPBE single point on a slab in our DFT code, with a search for lower electronic states, 2 runs (84 to 86 atoms): 31 to 38 s each on 16 vCPUs (AMD EPYC, Intel Xeon).", "searches for saddles and their ends with a learned potential, and not DFT (86 atoms): 23 s on one shared H100.", "rev-vdW-DF2 force constants of an adsorbate by finite differences in our DFT code (86 atoms): 126 s on 16 vCPUs (AMD EPYC)."]}